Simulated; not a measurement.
{"material": "amorphous Ga₃₀S₇₀", "nominal_atomic_percent": {"Ga": 30.0, "S": 70.0}, "how_its_cells_were_made": "A learned potential (a NEP) cooled 6 melts of about 100 atoms (starting temperature 1200 K) at 0.7 K/ps, under 0.3 GPa, and another, PET-MAD, annealed them. VASP, in r²SCAN+rVV10 without spin, then relaxed each glass's atoms and volume at 0 K. The melts were cooled under a load, which was chosen to bring six trial glasses near their measured densities. So fast a quench leaves more disorder than a real glass has, and the composition may really crystallise or unmix.", "cell": "Number 6 of 6. One cell's values scatter about the glass's.", "atoms_in_the_cell": {"Ga": 30, "S": 70}, "structure": {"method": "A learned potential's quench, last relaxed in r²SCAN+rVV10 by our DFT code.", "cubic_cell_side_angstrom": 13.515, "positions_angstrom": {"Ga": [[1.46, 1.71, 13.22], [12.56, 13.51, 5.42], [4.25, 3.53, 1.36], [0.36, 12.67, 11.43], [4.64, 5.96, 8.29], [11.09, 10.48, 3.75], [10.53, 10.71, 7.49], [7.79, 7.73, 9.74], [7.41, 11.32, 9.35], [7.2, 5.05, 6.78], [7.79, 10.47, 5.34], [0.74, 3.0, 10.04], [6.22, 0.37, 4.39], [9.33, 6.01, 12.07], [3.73, 4.88, 5.12], [0.86, 3.09, 6.36], [11.01, 0.95, 12.11], [10.99, 10.65, 0.14], [4.6, 11.79, 7.44], [9.16, 0.85, 9.35], [8.9, 3.33, 0.12], [2.11, 0.69, 8.22], [7.24, 3.78, 3.72], [3.97, 10.37, 2.2], [5.94, 5.24, 11.83], [2.6, 5.14, 12.09], [10.67, 8.99, 10.55], [12.6, 4.18, 12.71], [4.89, 13.36, 1.15], [7.94, 11.5, 2.01]], "S": [[3.83, 7.25, 5.47], [6.63, 7.09, 7.88], [4.39, 5.42, 0.01], [1.77, 3.25, 1.47], [3.15, 0.03, 2.82], [1.01, 4.95, 0.5], [11.93, 9.82, 8.92], [1.1, 10.64, 10.23], [2.77, 10.09, 11.35], [4.3, 0.35, 8.19], [11.66, 3.38, 3.84], [7.43, 0.97, 10.96], [2.62, 11.64, 3.49], [12.68, 2.04, 13.34], [11.58, 8.76, 12.56], [10.68, 1.01, 6.2], [8.01, 7.52, 13.12], [8.19, 5.49, 4.88], [3.29, 8.17, 2.16], [8.83, 11.26, 0.03], [10.48, 2.39, 2.67], [6.89, 0.03, 2.22], [1.59, 4.43, 4.77], [11.67, 12.29, 11.87], [9.13, 11.7, 3.96], [4.45, 4.83, 10.2], [5.62, 10.24, 8.66], [7.47, 2.12, 8.4], [8.47, 3.87, 8.29], [7.49, 2.03, 5.11], [3.2, 8.21, 10.67], [3.0, 7.24, 7.36], [2.45, 2.87, 11.54], [4.99, 4.53, 3.27], [6.34, 9.76, 2.32], [12.08, 11.28, 5.76], [6.5, 7.47, 11.71], [4.71, 1.76, 0.05], [10.6, 8.25, 4.03], [1.35, 11.63, 8.15], [1.75, 13.03, 13.12], [2.12, 3.18, 8.25], [4.06, 1.13, 4.28], [4.7, 11.3, 0.31], [8.91, 9.32, 6.84], [2.6, 10.7, 6.92], [1.94, 7.7, 3.65], [1.09, 0.78, 6.09], [5.94, 11.83, 5.46], [7.11, 8.65, 3.91], [12.31, 3.84, 7.1], [12.88, 4.67, 10.56], [12.3, 10.89, 1.94], [8.97, 12.47, 8.12], [1.59, 6.92, 11.04], [10.79, 2.03, 10.14], [8.46, 9.75, 10.58], [7.43, 4.15, 1.52], [13.07, 0.51, 3.27], [9.21, 1.14, 13.45], [10.67, 5.0, 0.11], [11.29, 0.36, 2.37], [0.9, 9.13, 4.35], [5.04, 4.16, 6.86], [6.35, 12.84, 10.8], [9.88, 6.76, 9.98], [10.84, 3.03, 5.97], [7.93, 4.18, 11.63], [0.3, 0.71, 9.69], [9.03, 8.19, 2.82]]}}, "density": {"method": "The volume that VASP's r²SCAN+rVV10 gave after the learned potential's quench.", "known_error": "It was about 4% under the measured density in 32 chalcogenide glasses and films.", "g_per_cm3": 2.92}, "thermal_conductivity": {"method": "Calculated by the harmonic theory of Allen and Feldman, in r²SCAN+rVV10 without spin, by our plane-wave PAW DFT code. That relaxed the cell's atoms again at its volume, to 0.003 eV/Å, and found its force constants by perturbation theory, at 420 eV and Γ. They were interpolated to 4×4×4 wavevectors, with the long-ranged forces of the Born charges. A mode's diffusivity sums its couplings to the others by the heat flux, and we gave that sum's delta function a Gaussian's standard deviation of 0.65 meV, which is four spacings of the lower half of the modes. The modes have Bose–Einstein statistics, and the structure is frozen at every temperature. Anharmonicity, the long free paths of sound waves, any electrons' heat and a film's interfaces are left out.", "known_error": "It usually reads low, and it failed its check on changes. For about 35 chalcogenide glasses and films at room temperature, it gave a median of about 0.75 of the measured value, and 0.6 to 1.15 for eight in ten. Most bulk selenides read about 0.7, as did Ge₂Sb₂Te₅, the best-measured film, while one laboratory's films and two Te-rich glasses mostly read high. It followed the changes among bulk Ge–Ga–Se glasses, but among like tellurides it did worse than assuming none. Other temperatures are unchecked, and many such glasses soften or crystallise below 600 K.", "at_300_k_w_per_m_k": 0.232, "along_x_y_and_z_at_300_k_w_per_m_k": [0.223, 0.214, 0.259], "by_temperature_w_per_m_k": {"100 K": 0.184, "150 K": 0.208, "200 K": 0.22, "250 K": 0.228, "300 K": 0.232, "400 K": 0.237, "500 K": 0.239, "600 K": 0.241}}, "dielectric_response": {"method": "Perturbation theory in r²SCAN+rVV10 by our DFT code, on one shifted k-point, with the ions' part from the harmonic modes at Γ. One soft mode can dominate that part in a cell.", "known_error": "These weren't checked against measurements, and defect levels in a quenched cell's gap can inflate them. In 99 chalcogenide cells the electronic constant was a median 6% above that of a method in VASP, and the static one 9%.", "electronic_dielectric_constant": 5.46, "static_dielectric_constant": 9.5, "mean_born_charges_e": {"Ga": 2.52, "S": -1.08}}, "run_times": ["r²SCAN+rVV10 relaxation, perturbation theory with a field and Allen–Feldman sums in our DFT code (100 atoms): 697 s on 16 vCPUs (AMD EPYC)."]}